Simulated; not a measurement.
{"material": "Zn0.67Mg0.33O with uncompensated vacancies on 2.08% of the O sites, stress-free", "wanted": "its permittivity, stiffness and piezoelectric constants", "method": "Plane-wave PAW DFT in our DFT code, at 0 K, in a neutral periodic cell of 48 formula units, Zn32Mg16O47, with a smooth cutoff centred at 570 eV (510 in HSE06). Structures were searched with the learned potential PET-MAD, and relaxed on the forces of r²SCAN+rVV10. The cations are in one fixed quasi-random arrangement. Vacancies and guest anions are on the lowest sites that a search of the stress-free phase found. The cell's a and c are relaxed, and it keeps its hexagonal shape. Values in r²SCAN, PBEsol, LDA and HSE06 are each relaxed again in that functional, on its own lattice. Gaps are between the last filled and the first empty level on four k-points that include Γ, after a search for lower electronic states. Optical permittivities and Born charges are by perturbation theory, on k-points that our DFT code refines. The ions' harmonic response, the stiffness and the Berry phases are by finite differences on a shifted 2×2×2 k-mesh, and in HSE06 on those four points.", "definitions": "Permittivities are relative and at fixed strain, stiffnesses are at fixed field, and piezoelectric constants are the proper ones. All are those of one domain, with no part from moving walls, hopping defects or a change of phase. Axis 3 is c, from a cation to the anion that it bonds along c, and the tensors are averaged about it. d33f = e33/C33 and e31f = e31 − e33·C13/C33 are a clamped film's, kt² = e33²/(e33² + ε₀·ε33·C33), and the sound speed is the longitudinal one at open circuit. The effective polar frequency is that at which one vibration with all the Born charges' strength would give the ions' part of the permittivity. The shifts are means along axis 3, for a field or a strain along it, and linearity is tested only there. Coordinations are Hoppe's effective ones.", "known_errors": ["Mean errors of r²SCAN+rVV10 against measurements at room temperature, with marks that were set beforehand: undoped wurtzites' stiffness, 5% on 15 values (mark 10%); undoped wurtzites' piezoelectric constants, 17% on 6 values (mark 20%); undoped wurtzites' static permittivity, 8% on 5 values (mark 15%); d33 in wurtzite alloys other than AlScN, 57% on 4 values (mark 30%), which misses; their gain in d33, 37% on 6 changes with doping (mark 50%); wurtzites' optical permittivity, 12% on 11 values (mark 10%) and 37% on 5 changes with doping (mark 50%), which misses.", "For ZnO and its alloys alone, the sizes were off by these amounts: static permittivity +12 to +18% (2 values); constants e +9 to +43% (3 values); constants d +71 to +122% (2 values); stiffness −19 to +14% (5 values); optical permittivity +13 to +20% (7 values).", "Most alloys' measured values are films' or resonators', and laboratories differ by up to about half, so that error may not all be the method's. Strained films, GaN's piezoelectric constants and hosts other than AlN, GaN and ZnO weren't checked against measurements.", "Against denser k-meshes, in three alloys, the semilocal permittivities, stiffnesses and e33 moved by 0.2% at most, and the shears' e by under 2%.", "In 8 polar cells VASP, along our DFT code's patterns of shifts, differed on average by 12.6% in the ions' part of ε33, 1.2% in e33 and 0.3% in C33.", "In 12 nitride alloys, the standard deviation between two or three quasi-random arrangements was 0 to 8% in e33, 1 to 12% in d33f and 0 to 5% in ε33."], "phases": {"wurtzite": {"static_permittivity_33": {"r²SCAN+rVV10": 8.54, "r²SCAN": 8.66, "PBEsol": 9.32, "LDA": 8.75, "HSE06": 8.49}, "static_permittivity_11": {"r²SCAN+rVV10": 7.62, "r²SCAN": 7.72, "PBEsol": 8.35, "LDA": 7.88, "HSE06": 7.51}, "optical_permittivity_33": {"r²SCAN+rVV10": 3.83, "r²SCAN": 3.81, "PBEsol": 4.28, "LDA": 4.18, "HSE06": 3.52}, "optical_permittivity_11": {"r²SCAN+rVV10": 3.77, "r²SCAN": 3.74, "PBEsol": 4.19, "LDA": 4.09, "HSE06": 3.47}, "e33_C_per_m2": {"r²SCAN+rVV10": 1.4, "r²SCAN": 1.34, "PBEsol": 1.34, "LDA": 1.41, "HSE06": 1.25}, "e31_C_per_m2": {"r²SCAN+rVV10": -0.63, "r²SCAN": -0.6, "PBEsol": -0.6, "LDA": -0.64, "HSE06": -0.55}, "e15_C_per_m2": {"r²SCAN+rVV10": -0.45, "r²SCAN": -0.42, "PBEsol": -0.43, "LDA": -0.46, "HSE06": -0.38}, "d33_pm_per_V": {"r²SCAN+rVV10": 14.7, "r²SCAN": 13.5, "PBEsol": 14.4, "LDA": 14.4, "HSE06": 12.0}, "d31_pm_per_V": {"r²SCAN+rVV10": -6.8, "r²SCAN": -6.2, "PBEsol": -6.7, "LDA": -6.7, "HSE06": -5.4}, "d15_pm_per_V": {"r²SCAN+rVV10": -10.4, "r²SCAN": -9.6, "PBEsol": -10.5, "LDA": -10.9, "HSE06": -8.2}, "d33f_pm_per_V": {"r²SCAN+rVV10": 7.33, "r²SCAN": 7.01, "PBEsol": 7.32, "LDA": 7.08, "HSE06": 6.59}, "e31f_C_per_m2": {"r²SCAN+rVV10": -1.39, "r²SCAN": -1.29, "PBEsol": -1.31, "LDA": -1.41, "HSE06": -1.17}, "thickness_coupling_kt2_percent": {"r²SCAN+rVV10": 12.0, "r²SCAN": 10.9, "PBEsol": 10.6, "LDA": 11.4, "HSE06": 9.9}, "C33_GPa": {"r²SCAN+rVV10": 191, "r²SCAN": 191, "PBEsol": 183, "LDA": 200, "HSE06": 190}, "C11_GPa": {"r²SCAN+rVV10": 201, "r²SCAN": 200, "PBEsol": 190, "LDA": 206, "HSE06": 201}, "C12_GPa": {"r²SCAN+rVV10": 116, "r²SCAN": 112, "PBEsol": 108, "LDA": 120, "HSE06": 107}, "C13_GPa": {"r²SCAN+rVV10": 104, "r²SCAN": 100, "PBEsol": 97, "LDA": 109, "HSE06": 94}, "C44_GPa": {"r²SCAN+rVV10": 43, "r²SCAN": 44, "PBEsol": 41, "LDA": 42, "HSE06": 47}, "sound_speed_along_c_km_per_s": {"r²SCAN+rVV10": 6.71, "r²SCAN": 6.69, "PBEsol": 6.54, "LDA": 6.74, "HSE06": 6.68}, "gap_eV": {"r²SCAN+rVV10": 2.1, "r²SCAN": 2.09, "PBEsol": 1.63, "LDA": 1.79, "HSE06": 2.62}, "lattice_constants_A": {"r²SCAN+rVV10": [3.229, 5.141], "r²SCAN": [3.237, 5.157], "PBEsol": [3.235, 5.16], "LDA": [3.195, 5.098], "HSE06": [3.248, 5.168]}, "what_explains_them_in_r²SCAN+rVV10": {"c_over_a": 1.592, "mean_u": 0.383, "least_and_most_buckling_of_a_column_A": [0.59, 0.75], "volume_per_cation_site_A3": 23.21, "density_g_per_cm3": 4.819, "by_element": {"Zn": {"coordination": 3.9, "bond_A": 1.972, "bader_charge_e": 1.24, "born_charge_11_33_e": [1.98, 2.04], "shift_against_O_pm_per_MV_per_cm": 0.31, "shift_against_O_pm_per_percent_of_strain": 1.26}, "Mg": {"coordination": 4.0, "bond_A": 1.959, "bader_charge_e": 1.73, "born_charge_11_33_e": [1.9, 1.98], "shift_against_O_pm_per_MV_per_cm": 0.26, "shift_against_O_pm_per_percent_of_strain": 1.54}, "O": {"coordination": 4.0, "bond_A": 1.967, "bader_charge_e": -1.43, "born_charge_11_33_e": [-2.0, -2.06]}}, "vacancies'_and_guest_anions'_sites": [{"what": "anion vacancy", "bonded_sites": ["Zn", "Zn", "Zn", "Zn"]}], "effective_polar_frequency_11_33_per_cm": [432, 403], "ions'_part_of_the_permittivity_33": {"linear": 4.7, "between fields of ±1 MV/cm": 4.7}, "with_the_ions_clamped": {"e33_C_per_m2": -0.49, "C33_GPa": 292}, "ions'_part_of_e33_C_per_m2": {"linear": 1.89, "between strains of ±0.5%": 1.89}}}}, "changes": {"from": "ZnO with Mg on 33.3% of the cation sites, stress-free", "the wurtzite phase's static permittivity along c": {"r²SCAN+rVV10": 0.32, "r²SCAN": 0.34, "PBEsol": 0.3, "LDA": 0.26, "HSE06": 0.43, "methods_agree_on_the_sign": "yes"}, "the wurtzite phase's e33, in C/m²": {"r²SCAN+rVV10": -0.05, "r²SCAN": -0.05, "PBEsol": -0.04, "LDA": -0.04, "HSE06": -0.06, "methods_agree_on_the_sign": "yes"}, "the wurtzite phase's d33 with its plane clamped, in pm/V": {"r²SCAN+rVV10": -0.02, "r²SCAN": -0.03, "PBEsol": 0.06, "LDA": 0.06, "HSE06": -0.06, "methods_agree_on_the_sign": "no"}, "the wurtzite phase's thickness coupling kt², in %": {"r²SCAN+rVV10": -0.8, "r²SCAN": -0.8, "PBEsol": -0.6, "LDA": -0.5, "HSE06": -1.0, "methods_agree_on_the_sign": "yes"}, "the wurtzite phase's C33, in GPa": {"r²SCAN+rVV10": -6, "r²SCAN": -6, "PBEsol": -7, "LDA": -6, "HSE06": -8, "methods_agree_on_the_sign": "yes"}}, "r²SCAN+rVV10_structure_of_the_wurtzite_phase": {"cell_A": [[9.687, 0.0, 0.0], [0.0, 11.186, 0.0], [0.0, 0.0, 10.281]], "fractional_positions": {"Zn": "0.0002 0.0000 0.0003; 0.1669 0.2471 0.9979; 0.9997 0.1638 0.2534; 0.0000 0.0000 0.5261; 0.1649 0.2507 0.5004; 0.0000 0.1469 0.7416; 0.1676 0.4134 0.7508; 0.9985 0.6662 0.2481; 0.1639 0.9175 0.2553; 0.9993 0.4985 0.5003; 0.0006 0.6678 0.7510; 0.1496 0.9256 0.7436; 0.3330 0.1665 0.2514; 0.5010 0.4168 0.2515; 0.5012 0.2504 0.5007; 0.3353 0.5009 0.0018; 0.4990 0.7507 0.9997; 0.5011 0.9173 0.2491; 0.4995 0.7492 0.4996; 0.4996 0.9158 0.7502; 0.8345 0.2474 0.9977; 0.6672 0.1649 0.2490; 0.6671 0.9987 0.5018; 0.8333 0.2488 0.5004; 0.6667 0.1671 0.7505; 0.8349 0.4136 0.7509; 0.6651 0.5001 0.9997; 0.8346 0.9165 0.2542; 0.6697 0.5008 0.5006; 0.8329 0.7499 0.5016; 0.6694 0.6698 0.7502; 0.8541 0.9287 0.7426", "Mg": "0.1656 0.4153 0.2476; 0.0002 0.5001 0.9980; 0.1648 0.7524 0.9988; 0.1630 0.7515 0.5003; 0.3309 0.0001 0.9986; 0.4995 0.2518 0.9999; 0.3323 0.9998 0.5002; 0.3325 0.1656 0.7496; 0.5007 0.4191 0.7480; 0.3329 0.6687 0.2501; 0.3316 0.5003 0.4996; 0.3308 0.6680 0.7504; 0.6694 0.9995 0.9955; 0.8330 0.4154 0.2475; 0.8351 0.7526 0.9958; 0.6675 0.6682 0.2478", "O": "0.9995 0.9993 0.1904; 0.1652 0.2484 0.1910; 0.9998 0.1613 0.4457; 0.1665 0.4162 0.4390; 0.1629 0.2454 0.6927; 0.0005 0.1646 0.9342; 0.1674 0.4161 0.9435; 0.9995 0.4987 0.1892; 0.1664 0.7515 0.1909; 0.9989 0.6658 0.4412; 0.1622 0.9191 0.4472; 0.0009 0.5000 0.6929; 0.1654 0.7549 0.6917; 0.0003 0.6666 0.9426; 0.1655 0.9177 0.9362; 0.3316 0.9993 0.1911; 0.4999 0.2501 0.1910; 0.3334 0.1665 0.4438; 0.5001 0.4181 0.4446; 0.3294 0.9990 0.6915; 0.4990 0.2510 0.6937; 0.3354 0.1661 0.9402; 0.4996 0.4171 0.9390; 0.3326 0.5010 0.1949; 0.4998 0.7498 0.1923; 0.3296 0.6675 0.4420; 0.4993 0.9172 0.4420; 0.3325 0.5011 0.6905; 0.4993 0.7487 0.6918; 0.3310 0.6680 0.9417; 0.4995 0.9183 0.9424; 0.6686 0.9986 0.1879; 0.8348 0.2486 0.1909; 0.6665 0.1654 0.4413; 0.8337 0.4147 0.4389; 0.6711 0.9985 0.6943; 0.8375 0.2458 0.6923; 0.6649 0.1668 0.9425; 0.8335 0.4160 0.9430; 0.6674 0.5008 0.1923; 0.8329 0.7516 0.1878; 0.6673 0.6675 0.4392; 0.8380 0.9187 0.4462; 0.6696 0.5012 0.6925; 0.8360 0.7567 0.6937; 0.6677 0.6680 0.9427; 0.8357 0.9181 0.9346"}}, "run_times": ["one phase's search with PET-MAD, and its r²SCAN+rVV10 relaxations in our DFT code (96 atoms): 125 s on 4 vCPUs (AMD EPYC).", "one phase's search with PET-MAD, and its r²SCAN+rVV10 relaxations in our DFT code (96 atoms): 111 s on 8 vCPUs (AMD EPYC).", "r²SCAN+rVV10 single points in our DFT code with a vacancy on each distinct site, and relaxations with steps from PET-MAD (95 atoms): 2,655 s on 8 vCPUs (Intel Xeon).", "r²SCAN+rVV10 relaxations and responses to fields and strains, for 1 phase, in our DFT code (95 atoms): 104 s on one H100.", "the phases relaxed again in r²SCAN, in our DFT code, with steps from PET-MAD (95 atoms): 74 s on 8 vCPUs (AMD EPYC).", "r²SCAN relaxations and responses to fields and strains, for 1 phase, in our DFT code (95 atoms): 69 s on one H100.", "the phases relaxed again in PBEsol, in our DFT code, with steps from PET-MAD (95 atoms): 59 s on 8 vCPUs (Intel Xeon).", "PBEsol relaxations and responses to fields and strains, for 1 phase, in our DFT code (95 atoms): 59 s on one H100.", "the phases relaxed again in LDA, in our DFT code, with steps from PET-MAD (95 atoms): 67 s on 8 vCPUs (Intel Xeon).", "LDA relaxations and responses to fields and strains, for 1 phase, in our DFT code (95 atoms): 53 s on one H100.", "HSE06 relaxations and responses to fields and strains, for 1 phase, in our DFT code (95 atoms): 213 s on one H100."]}